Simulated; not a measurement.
{"formula": "Hf3Zr3GeSb2", "space_group": "P-62m", "property": "Bader charges", "method": {"name": "r²SCAN, with Bader's analysis of the density", "program": "our DFT code", "known_error": "In our tests on over 100 crystals, our DFT code's and VASP's mean charges of an element differed by 0.01 e in the median, and by about 0.3 e at most, in perchlorates, where our DFT code's match a calculation with all the electrons."}, "notes": ["A Bader charge is not an oxidation state: in a salt it's usually smaller, and in an alloy it also counts how the atoms share the space.", "Our own script averages the atoms' charges, and gives any maximum of the density on a bond between two like atoms of a non-metal or metalloid to those atoms.", "Electrons between the atoms, as in an electride, count as an atom's unless the density has a maximum there.", "The values leave out spin–orbit coupling."], "structure": {"cell": {"a": 7.549, "c": 3.92}, "sites": [["Hf", "3f", 0.3974, 0, 0], ["Zr", "3g", 0.754, 0, 0.5], ["Ge", "1a", 0, 0, 0], ["Sb", "2d", "1/3", "2/3", 0.5]], "relaxed_in": "r²SCAN", "starting_structure": "a calculated one from the Open Quantum Materials Database"}, "values": {"mean_charges_e": {"Hf": 0.91, "Zr": 1.01, "Ge": -2.0, "Sb": -1.88}, "mean_basin_volumes_Å3": {"Hf": 19.2, "Zr": 17.0, "Ge": 23.5, "Sb": 30.7}}, "ground_state": {"method": "r²SCAN", "program": "our DFT code", "energy_above_hull_meV_per_atom": 96, "magnetic_order": "none"}, "notes_on_the_results": {"notes": ["The remaining notes are on the crystal's structure and ground state.", "The crystal lies 96 meV per atom above another structure of this formula, one from OQMD in space group P-62m too but with its atoms arranged differently."]}, "run_times": {"this_property": ["Our DFT code, r²SCAN single point with Bader charges (9 atoms, 637 k-points): 91 s on 4 vCPUs (Intel Xeon)."]}}